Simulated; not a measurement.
{"formula": "GaAs", "crystal": "GaAs", "space_group": "F-43m", "property": "how much a point defect lowers the lattice thermal conductivity", "of": {"defect": "W on Ga's site", "site": "4a (0, 0, 0)", "charge": 0, "unpaired_electrons": 1, "guest's_distance_from_that_site_in_r²SCAN_Å": 0.0, "masses_amu": {"W": 183.8, "Ga": 69.7}, "1e20_per_cm3_as_percent_of_the_atoms": 0.23}, "series": ["Defects on Ga's site in GaAs, at a charge of 0, as scatterers of heat", "W on Ga's site in GaAs, at each charge, as a scatterer of heat", "W on Ga's site in different crystals, at a charge of 0, as a scatterer of heat"], "method": {"programs": "VASP 6.6.1 for the forces, phono3py 4.13 for three-phonon scattering and the Boltzmann equation, FourPhonon 1.3 for four-phonon scattering, and our own scripts for the sum over the three lowest branches, isotope scattering (by Tamura's formula), relaxations, force constants and T-matrix", "steps": ["The defect's spin and starting structure were taken from a separate search of ours in VASP, among several structures. By that search's energies in r²SCAN, set against HSE06's band edges, this is its stable charge for Fermi levels from 0.89 to 1.24 eV above the valence-band top, in a gap of 1.36 eV.", "It was relaxed in r²SCAN in supercells of 64 and 216 sites, and from r²SCAN's structure in HSE06 and in PBEsol in 64, each at that method's own lattice constants, with its spin held. Since one k-point can distort a defect in the small supercell, r²SCAN relaxed it there with 4 symmetric ones, and the force that one alone then leaves was taken out of the other two methods' relaxations. Its distances and stretching constants are given for the large supercell in r²SCAN, and for the small one in the other two. ", "In each of those, force constants were calculated for the guest and its first neighbours, and for any far-moved or spin-bearing atoms and their neighbours, by moves of ±0.02 Å, with symmetry used for equivalent atoms. In r²SCAN's small supercell that was done for the nearest 17 atoms, out to about the second neighbours, and every method takes the outer ones' part from there. HSE06 and PBEsol take the change from the small supercell to the large one from r²SCAN. Further out, to about 11 Å, the change in the force constants comes from the defect's strain and the pure crystal's third-order constants.", "Each phonon's rate of scattering is the T-matrix's, which holds to all orders for one defect in an endless crystal (after Mingo and others, 2010). It's averaged over the defect's orientations, multiplied by the concentration, and added to the phonon's other rates. A rate that is given for a frequency is a weighted mean over the phonons within about 12% of it, each scaled to it as the fourth power (or within about 20% and as the square, for the pure crystal's). So near a sharp resonance it can be far from the rate at that very frequency. Mass and bonds interfere, so their separate parts don't add up to the whole. A resonance here is a frequency at which one scattering channel's phase shift rises through an odd multiple of π/2, where that channel scatters as strongly as it can. It may be sharp or very broad, and is counted only if the shift goes on by at least 0.1π before it falls back. The shifts are found with the crystal's spectrum smoothed over about 0.2% of its highest frequency, so a resonance that needs a sharper feature of that spectrum, such as a flat band's edge, isn't counted. In 200 tests on coarser grids of frequencies and wavevectors, 96% gave the same result within 3%. In the others the lowest resonance moved by up to 60%, or was found on only one grid.", "The pure crystal was relaxed in each method, at 0 K and with no thermal expansion. HSE06's was relaxed in r²SCAN with the hybrid's change in the forces and stress added, as found in a supercell of 64 atoms.", "Its harmonic force constants come from moving each atom by ±0.02 Å, in r²SCAN in a supercell of 216 atoms. HSE06's and PBEsol's are those, plus the method's own difference from r²SCAN in 64 atoms. Each supercell has one k-point, away from Γ, and a cutoff of 420 eV. The host's Ga has its d shell in the PAW core. The dipoles' long-range part has VASP's Born charges in PBEsol, and the electronic permittivity in r²SCAN from our DFT code. It's multiplied by 1.01 in HSE06 and 0.88 in PBEsol, as fitted to their distant force constants.", "Its third- and fourth-order constants were fitted to the forces in small, randomly shaken supercells, in r²SCAN and in PBEsol. HSE06 has no fit of its own. It takes r²SCAN's, with the third order multiplied by 1.03, the ratio of the two methods' cubic forces in one shaken supercell.", "The conductivity is the lattice's alone, with three-phonon, four-phonon and natural isotope scattering, and is a mean over directions unless one is named. Relaxation times were summed over a mesh of 29,791 wavevectors, except in the three lowest branches, which our own script summed over 6,000 distinct ones that crowd towards Γ. There the three- and four-phonon rates are interpolated, with the three-phonon ones near Γ calculated on meshes two and four times as fine. For longer waves than were calculated, both are taken to fall as the square of the frequency. What the full solution of the Boltzmann equation adds to the relaxation times' result was taken from a mesh of 9,261 wavevectors, and the tunnelling between branches was added."], "known_error": "This method missed our pass mark against measurements at 300 K. For 11 impurities that give few free carriers, r²SCAN's added thermal resistivity is typically off by a factor of 1.6, either way, where the mark was 1.5. The worst three are off by 2.5 to 3, and the conductivity itself typically by 22%. Of 21 pairs of their samples that differ clearly, 15 are in the right order. A twelfth impurity gave no result. The change in the force constants is cut off beyond the nearest atoms, in every method alike. Against r²SCAN's own forces for a frozen sound wave, on ten dopants, that put the bonds' part of the scattering off by about 10% in the middle of the acoustic band, and by a typical factor of 1.5 (2.7 at worst) at the lowest frequencies tested, either way. Against published calculations of 12 defects, r²SCAN's added resistivity is within 40% for nine. For three shallow dopants it's about two to four times smaller than theirs, which we haven't explained."}, "results": {"r²SCAN": {"mean_conductivity_at_300_K_W_per_m_K": {"pure": 43.2, "1e17 per cm³": 43.1, "1e18 per cm³": 42.7, "1e19 per cm³": 39.4, "1e20 per cm³": 26.1, "1e21 per cm³": 11.0}, "defects_per_cm3_that_lower_it_by": {"a tenth": 1.2e+19, "half": 1.8e+20}, "with_1e20_defects_per_cm3": {"fall_at_300_K_percent": 39, "added_thermal_resistivity_at_300_K_m_K_per_kW": 15, "conductivity_at_300_K_with_part_of_the_scattering_W_per_m_K": {"the change of mass alone": 27.5, "the change of the bonds alone": 31.6}, "other_conductivities_W_per_m_K": {"at 200 K": {"pure": 70.5, "with_defects": 36.3}, "at 400 K": {"pure": 30.7, "with_defects": 20.6}, "at 600 K": {"pure": 19.0, "with_defects": 14.3}, "with boundaries that limit free paths to 20 nm, at 300 K": {"pure": 7.19, "with_defects": 5.64}, "with boundaries that limit free paths to 100 nm, at 300 K": {"pure": 16.6, "with_defects": 10.9}, "with boundaries that limit free paths to 1000 nm, at 300 K": {"pure": 31.2, "with_defects": 18.1}}, "below_which_half_of_the_heat_is_carried_by_relaxation_times_at_300_K": {"frequency_THz": {"pure": 1.8}, "free_path_nm": {"pure": 190}}, "mean_scattering_rates_of_phonons_at_300_K_per_ns": {"0.5 THz": {"by_the_defects": 0.068, "by_their_mass_alone": 0.032, "by_their_bonds_alone": 0.04, "in_the_pure_crystal": 2.2}, "1 THz": {"by_the_defects": 1.1, "by_their_mass_alone": 0.85, "by_their_bonds_alone": 0.6, "in_the_pure_crystal": 4.8}, "1.5 THz": {"by_the_defects": 11, "by_their_mass_alone": 16, "by_their_bonds_alone": 3.8, "in_the_pure_crystal": 9.0}, "2 THz": {"by_the_defects": 65, "by_their_mass_alone": 61, "by_their_bonds_alone": 24, "in_the_pure_crystal": 30}, "3 THz": {"by_the_defects": 43, "by_their_mass_alone": 23, "by_their_bonds_alone": 38, "in_the_pure_crystal": 49}, "4 THz": {"by_the_defects": 13, "by_their_mass_alone": 7.9, "by_their_bonds_alone": 3.4, "in_the_pure_crystal": 85}}}, "lowest_resonance": "none up to 4.7 THz, below which over 90% of the pure crystal's heat is carried", "the_guest's_neighbours": [{"to": "4 As", "distance_Å": 2.44, "stretching_constant_eV_per_Å2": 10.3}], "Ga's_neighbours_in_the_pure_crystal": [{"to": "4 As", "distance_Å": 2.46, "stretching_constant_eV_per_Å2": 5.9}], "principal_stiffnesses_against_moving_that_atom_alone_eV_per_Å2": {"W": [18.4, 18.5, 18.5], "Ga in the pure crystal": [9.6, 9.6, 9.6]}}, "HSE06": {"mean_conductivity_at_300_K_W_per_m_K": {"pure": 46.9, "1e17 per cm³": 46.9, "1e18 per cm³": 46.5, "1e19 per cm³": 43.3, "1e20 per cm³": 29.1, "1e21 per cm³": 12.0}, "defects_per_cm3_that_lower_it_by": {"a tenth": 1.3e+19, "half": 1.9e+20}, "with_1e20_defects_per_cm3": {"fall_at_300_K_percent": 38, "added_thermal_resistivity_at_300_K_m_K_per_kW": 13, "conductivity_at_300_K_with_part_of_the_scattering_W_per_m_K": {"the change of mass alone": 29.4, "the change of the bonds alone": 33.8}, "other_conductivities_W_per_m_K": {"at 200 K": {"pure": 76.5, "with_defects": 40.4}, "at 400 K": {"pure": 33.4, "with_defects": 22.9}, "at 600 K": {"pure": 20.8, "with_defects": 15.9}, "with boundaries that limit free paths to 20 nm, at 300 K": {"pure": 7.42, "with_defects": 6.02}, "with boundaries that limit free paths to 100 nm, at 300 K": {"pure": 17.3, "with_defects": 11.8}, "with boundaries that limit free paths to 1000 nm, at 300 K": {"pure": 33.3, "with_defects": 19.9}}, "below_which_half_of_the_heat_is_carried_by_relaxation_times_at_300_K": {"frequency_THz": {"pure": 1.8}, "free_path_nm": {"pure": 220}}, "mean_scattering_rates_of_phonons_at_300_K_per_ns": {"0.5 THz": {"by_the_defects": 0.063, "by_their_mass_alone": 0.03, "by_their_bonds_alone": 0.038, "in_the_pure_crystal": 1.9}, "1 THz": {"by_the_defects": 1.0, "by_their_mass_alone": 0.79, "by_their_bonds_alone": 0.6, "in_the_pure_crystal": 4.4}, "1.5 THz": {"by_the_defects": 6.9, "by_their_mass_alone": 14, "by_their_bonds_alone": 3.5, "in_the_pure_crystal": 7.9}, "2 THz": {"by_the_defects": 42, "by_their_mass_alone": 66, "by_their_bonds_alone": 17, "in_the_pure_crystal": 27}, "3 THz": {"by_their_mass_alone": 23, "in_the_pure_crystal": 50}, "4 THz": {"by_the_defects": 12, "by_their_mass_alone": 6.9, "by_their_bonds_alone": 4.0, "in_the_pure_crystal": 70}}}, "lowest_resonance": "none up to 4.8 THz, below which over 90% of the pure crystal's heat is carried", "the_guest's_neighbours": [{"to": "4 As", "distance_Å": 2.44, "stretching_constant_eV_per_Å2": 10.5}], "Ga's_neighbours_in_the_pure_crystal": [{"to": "4 As", "distance_Å": 2.45, "stretching_constant_eV_per_Å2": 6.1}], "principal_stiffnesses_against_moving_that_atom_alone_eV_per_Å2": {"W": [18.5, 19.7, 19.7], "Ga in the pure crystal": [10.0, 10.0, 10.0]}}, "PBEsol": {"no_result": "Relaxed in PBEsol, in the small supercell, its highest filled level lies only 0.04 eV below the lowest empty one of that spin. Its vibrations would then mix those levels, which force constants don't describe."}}, "structure": {"host": {"cell_in_Å": {"r²SCAN": {"a": 5.672}, "HSE06": {"a": 5.667}, "PBEsol": {"a": 5.683}}, "sites_in_r²SCAN": [["Ga", "4a", 0.0, 0.0, 0.0], ["As", "4c", 0.25, 0.25, 0.25]], "starting_structure": "a measured one from the Crystallography Open Database"}, "the_guest's_place_in_r²SCAN_as_fractions_of_the_cell": [0.001, 0.0, 0.0], "nearby_atoms_in_r²SCAN_in_Å_from_the_guest_with_x_along_a_and_y_in_the_plane_of_a_and_b": [["W", 0.0, 0.0, 0.0], ["As", 1.4, 1.41, 1.41], ["As", -1.41, -1.41, 1.41], ["As", -1.41, 1.41, -1.41], ["As", 1.4, -1.41, -1.41], ["Ga", 2.85, 2.84, 0.0], ["Ga", 0.01, 2.84, -2.84], ["Ga", 2.84, 0.0, 2.84], ["Ga", 2.84, -2.84, 0.0], ["Ga", -0.02, -2.85, -2.85], ["Ga", 2.85, 0.0, -2.84], ["Ga", -2.85, -2.84, 0.0], ["Ga", -2.85, 0.0, -2.84], ["Ga", 0.01, -2.85, 2.85], ["Ga", -2.85, 2.84, 0.0], ["Ga", -2.85, 0.0, 2.84], ["Ga", -0.02, 2.85, 2.85]]}, "notes": {"on all the methods": ["These values are for this defect alone, spread at random, with no clusters or precipitates. The higher concentrations may be far more than the crystal can dissolve.", "Scattering by the defect's spin, or by its hopping between equivalent distortions, is left out.", "Spin–orbit coupling is left out.", "In r²SCAN, the added resistivity at 1e20 per cm³ changes by 1% without the finest mesh of wavevectors, by relaxation times, and by 11% if the second neighbours' own force constants come from the strain alone.", "In the small supercell, one k-point leaves a force of up to 0.18 eV/Å in r²SCAN on the structure that was relaxed with several. So the defect feels its periodic images strongly there, and the other methods' differences from r²SCAN are less sure.", "The pure crystal's own force constants and scattering rates were calculated once beforehand, in 113 core-hours, which the runs below leave out."], "on r²SCAN": ["The forces are far from linear even over ±0.02 Å, with a part of about 20% that doesn't change sign, so its force constants are rough.", "Its highest filled level lies only 0.35 eV below the lowest empty one of that spin. The force constants are sensitive to that gap, and phonons may also scatter by exciting the electrons, which is left out."], "on HSE06": ["Left free, it lost some of the symmetry of r²SCAN's structure in the small supercell, but gained under 1 meV by that. The single k-point lacks that symmetry too and is the likely cause, so it was relaxed again with the symmetry held, and that is the structure used."]}, "run_times": ["r²SCAN relaxation in VASP, 3 runs (64 to 216 atoms): 844 to 2,261 s each on 32 vCPUs (AMD EPYC, Intel Xeon).", "r²SCAN relaxation in VASP (64 atoms): 794 s on 16 vCPUs (AMD EPYC).", "r²SCAN force constants in VASP, 4 runs (64 atoms): 6,054 to 12,884 s each on 16 vCPUs (AMD EPYC, Intel Xeon).", "the change in the force constants, and the supercell's stability, 5 runs: 1 to 2 s each on 4 vCPUs (AMD EPYC, Intel Xeon).", "r²SCAN force constants in VASP, 2 runs (216 atoms): 3,861 to 18,244 s each on 32 vCPUs (AMD EPYC).", "the T-matrix, and the Boltzmann equation in phono3py, 2 runs: 268 to 375 s each on 16 vCPUs (Intel Xeon).", "the scattering's phase shifts, for any resonances, 2 runs: 95 to 102 s each on 16 vCPUs (AMD EPYC, Intel Xeon).", "HSE06 relaxation in VASP, 3 runs (64 atoms): 1,312 to 3,796 s each on 16 vCPUs (AMD EPYC, Intel Xeon).", "HSE06 single point, with the orbitals' phases, in VASP (64 atoms): 568 s on 16 vCPUs (Intel Xeon).", "HSE06 force constants in VASP, 5 runs (64 atoms): 2,930 to 5,546 s each on 16 vCPUs (AMD EPYC, Intel Xeon).", "PBEsol relaxation in VASP, 2 runs (64 atoms): 140 to 1,166 s each on 16 vCPUs (Intel Xeon)."]}